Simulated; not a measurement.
{"formula": "Ag2HgSiTe2Se2", "space_group": "C2", "property": "surface energy and band edges", "of": {"face": "(0 0 1)", "termination": "half a plane of Hg, with Te at 0.95 Å beneath it as cut"}, "method": {"name": "r²SCAN+rVV10 on a slab", "program": "dft"}, "notes": ["The cut leaves half of one plane on each side, and a face that ends in a whole plane can have very different values.", "The cut breaks 4.9 Ag–Te (2.76 Å), 2.5 Hg–Se (2.84 Å) and 2.5 Hg–Te (2.78 Å) bonds per nm², for the two new faces together.", "The slab is bare and stoichiometric. A learned potential (PET-OMat) chose its cut and starting positions, from which r²SCAN+rVV10 relaxed it.", "The values leave out spin–orbit coupling.", "The remaining notes are on the crystal's structure and ground state.", "r²SCAN+rVV10 puts Cu's and Ag's filled d levels too high, so such a compound's gap is typically 0.6 to 1.1 eV too narrow, and can close.", "With spin–orbit coupling a gap in r²SCAN+rVV10 is usually too narrow, so it needn't be nearer the real one than the gap without."], "caution": "Some of these results are doubtful; see the notes after them.", "values": {"surface_energy_J_per_m2": null, "ionisation_energy_eV": null, "electron_affinity_eV": null}, "structure": {"cell": {"a": 13.377, "b": 6.056, "c": 6.024, "beta": 115.11}, "sites": [["Ag", "4c", 0.2454, 0, 0.292], ["Hg", "2a", 0, 0.609, 0], ["Si", "2b", 0, 0.0854, 0.5], ["Te", "4c", 0.1346, 0.8299, 0.8264], ["Se", "4c", 0.1062, 0.2772, 0.3553]], "relaxed_in": "r²SCAN+rVV10", "starting_structure": "a calculated one from the Open Quantum Materials Database", "slab": {"atoms": 48, "thickness_A": 16.4, "surface_cell": {"a": 6.06, "b": 13.38, "gamma": 90.0}}}, "ground_state": {"method": "r²SCAN+rVV10", "program": "dft", "energy_above_hull_meV_per_atom": 67, "magnetic_order": "none"}, "notes_on_the_results": {"notes": ["More than 3.5 Å below the face, neighbouring atoms move 0.5 Å against each other as the slab relaxes, so it may no longer be a piece of this crystal. So its figures are unreliable, and none is given as a value."], "on_the_method": {"known_error": "None applies, since it gives no value."}}, "run_times": {"this_property": ["The learned potential PET-OMat, first guess at the structure, which DFT may not use (8 atoms): 9 s on 4 vCPUs (AMD EPYC).", "The learned potential PET-OMat, screening and relaxations of candidate slabs, 3 runs (at most 128 atoms): from 78 s (1 face) to 6.8 min (15 faces) on 16 vCPUs (AMD EPYC), summing to 11 min.", "r²SCAN+rVV10 relaxation in a fixed cell, 9 runs (cell with vacuum): from 46 s (24 atoms, 16 k-points, 7 steps) to 2.5 min (64 atoms, 6 k-points, 9 steps) on 16 vCPUs (AMD EPYC), summing to 13 min.", "r²SCAN+rVV10 single point, 23 runs: from 21 s (24 atoms, 25 k-points, cell with vacuum) to 5.6 min (64 atoms, 40 k-points, cell with vacuum) on 16 vCPUs (AMD EPYC), summing to 34 min.", "r²SCAN+rVV10 single point, 3 runs: from 31 s (24 atoms, 9 k-points, cell with vacuum) to 41 s (8 atoms, 150 k-points) on 4 vCPUs (AMD EPYC), summing to 1.7 min.", "r²SCAN+rVV10 single point with band energies, 4 runs (cell with vacuum): from 51 s (32 atoms, 25 k-points, bands at 16 k-points) to 3.4 min (64 atoms, 12 k-points, bands at 17 k-points) on 16 vCPUs (AMD EPYC), summing to 8.5 min.", "r²SCAN+rVV10 single point with band energies, 2 runs (8 atoms, bands at 1 k-point): 19 s (75 k-points) and 22 s (100 k-points) on 4 vCPUs (AMD EPYC).", "HSE06 single point with band energies (8 atoms, 75 k-points, bands at 3 k-points): 33 s on 16 vCPUs (AMD EPYC).", "HSE06 single point (8 atoms, 75 k-points): 64 s on 16 vCPUs (AMD EPYC).", "HSE06 single point, 4 runs (cell with vacuum): from 68 s (24 atoms, 9 k-points) to 7.0 min (48 atoms, 6 k-points) on 16 vCPUs (AMD EPYC), summing to 17 min.", "Together these used 23 vCPU-hours.", "These runs were for 6 cuts of its faces together."]}}